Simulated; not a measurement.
{"formula": "Ti2Sn", "space_group": "Cmcm", "property": "plasma frequency and Fermi velocity", "method": {"name": "r²SCAN", "program": "The DFT code and BoltzTraP2 26.3.1", "known_error": "In our tests on 28 metals, its plasma frequencies missed the measured ones by 13% in the median and were mostly too high, most of all in the magnets Fe and FeSn, at 1.7 and 2.6 times the measured."}, "notes": ["BoltzTraP2 interpolated the bands from 797 irreducible k-points. The sums over the Fermi surface are at 300 K, without spin–orbit coupling. The plasma frequency is Drude's, unscreened. All electrons are taken to have one mean free path λ, which isn't calculated. Correlations that make electrons heavier are left out.", "These are the figures of the magnetic order that is given, and can change much with that order.", "The remaining notes are on the crystal's structure and ground state.", "r²SCAN can give a metal moments that are too large, or that the real one lacks, and can choose the wrong order."], "structure": {"cell": {"a": 3.626, "b": 13.944, "c": 4.416}, "sites": [["Ti", "4c", 0, 0.0697, 0.25], ["Ti", "4c", 0, 0.739, 0.25], ["Sn", "4c", 0, 0.3979, 0.25]], "relaxed_in": "r²SCAN", "starting_structure": "a calculated one from the Open Quantum Materials Database"}, "values": {"plasma_frequency_eV": 2.22, "rms_fermi_velocity_1e5_m_per_s": 2.26, "resistivity_times_mean_free_path_1e-16_ohm_m2": 25.4, "lowest_plasma_frequency_eV": 1.86, "highest_plasma_frequency_eV": 2.48, "resistivity_times_mean_free_path_along_best_axis_1e-16_ohm_m2": 20.1, "resistivity_times_mean_free_path_along_worst_axis_1e-16_ohm_m2": 36.6, "spin_polarisation_of_current_percent": -36}, "ground_state": {"method": "r²SCAN", "program": "dft", "energy_above_hull_meV_per_atom": 26, "magnetic_order": "ferrimagnetic"}, "notes_on_the_results": {"notes": ["The plasma frequency is 2.48 eV along c, 2.30 along a and 1.86 along b, with a root mean square of 2.22.", "The resistivity times λ is 20.1 × 10⁻¹⁶ Ω m² along c, 24.3 along a and 36.6 along b, with a harmonic mean of 25.4.", "The mean plasma frequency is 1.26 eV for the majority spin and 1.83 eV for the minority spin, which add in squares. In these sums the two spins have 0.18 and 0.51 states per eV and atom, with root-mean-square velocities of 2.47 and 2.17 × 10⁵ m/s. With one relaxation time, the current's spin polarisation is 36%, in favour of the minority spin.", "The remaining notes are on the crystal's structure and ground state.", "The crystal lies 26 meV per atom above another structure of this formula, a measured one (COD 1527932) in space group P6_3/mmc."]}, "run_times": {"this_property": ["r²SCAN single point with band energies, 5 runs (6 atoms, 960 k-points, spin-polarised): from 22 s (bands at 316 k-points) to 33 s (bands at 320 k-points) on 16 vCPUs (Intel Xeon), summing to 2.1 min.", "BoltzTraP2, band interpolation and Boltzmann transport, 3 runs (6 atoms, 13 bands): from 4 s (125 irreducible k-points) to 7 s (797 irreducible k-points) on 4 vCPUs (AMD EPYC), summing to 15 s.", "Together these used 35 vCPU-minutes."]}}